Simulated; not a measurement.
{"formula": "Pd2PbBi", "space_group": "Cmc2_1", "property": "Bader charges", "method": {"name": "r²SCAN, with Bader's analysis of the density", "program": "our DFT code", "known_error": "In our tests on over 100 crystals, our DFT code's and VASP's mean charges of an element differed by 0.01 e in the median, and by about 0.3 e at most, in perchlorates, where our DFT code's match a calculation with all the electrons."}, "notes": ["A Bader charge is not an oxidation state: in a salt it's usually smaller, and in an alloy it also counts how the atoms share the space.", "Our own script averages the atoms' charges, and gives any maximum of the density on a bond between two like atoms of a non-metal or metalloid to those atoms.", "Electrons between the atoms, as in an electride, count as an atom's unless the density has a maximum there.", "The values leave out spin–orbit coupling."], "caution": "The crystal's structure or ground state is in some doubt; see the notes after the results.", "structure": {"cell": {"a": 8.734, "b": 7.281, "c": 10.649}, "sites": [["Pd", "4a", 0, 0.0839, 0], ["Pd", "4a", 0, 0.3285, 0.4958], ["Pd", "8b", 0.2457, 0.3769, 0.6693], ["Pb", "4a", 0, 0.1207, 0.731], ["Pb", "4a", 0, 0.3663, 0.2243], ["Bi", "8b", 0.2264, 0.3775, 0.9464]], "relaxed_in": "r²SCAN", "starting_structure": "a calculated one from the Materials Project"}, "values": {"mean_charges_e": {"Pd": -0.42, "Pb": 0.45, "Bi": 0.39}, "mean_basin_volumes_Å3": {"Pd": 19.0, "Pb": 22.6, "Bi": 24.0}}, "ground_state": {"method": "r²SCAN", "program": "our DFT code", "energy_above_hull_meV_per_atom": 16, "magnetic_order": "none"}, "notes_on_the_results": {"notes": ["The remaining notes are on the crystal's structure and ground state.", "The crystal lies 16 meV per atom above another structure of this formula, one built by analogy with a form of Pd₂SnBi, in space group Pmmn."]}, "run_times": {"this_property": ["Our DFT code, r²SCAN single point with Bader charges (16 atoms, 288 k-points): 39 s on 16 vCPUs (Intel Xeon)."]}}